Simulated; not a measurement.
{"formula": "RuO2F", "space_group": "Pnna", "property": "lattice thermal conductivity", "of": {"temperature_K": 600}, "method": {"name": "the phonons' Boltzmann equation with three-phonon, four-phonon and isotope scattering but none by spins, and wave-like tunnelling between branches, on forces from r²SCAN", "program": "The DFT code, phono3py 4.13 and FourPhonon 1.3, with our own scripts for the force constants", "known_error": "In our test of r²SCAN near 300 K on 44 crystals that are bonded in three dimensions, it lay typically 13% above single crystals' measured values and 50% above polycrystals', and one in ten was off by a factor of 2. None of those was a metal or a magnet, or held hydrogen."}, "notes": ["The crystal is taken as perfectly ordered, and any mixing of its elements on one kind of site, as in a solid solution, would usually lower the conductivity, and greatly if their masses differ widely.", "The conductivity is a mean over directions, for the perfect lattice as it is at 0 K, whether or not that survives to this temperature.", "The force constants were fitted to the forces in 86 randomly displaced supercells, with Born charges found by perturbation theory with PBEsol+U, on the crystal as relaxed in that, with a U of 3.5 eV on Ru.", "The forces are those of the antiferromagnetic state that was calculated, at 0 K. Heat that the spins carry is left out, and so is their scattering of phonons. That scattering would lower the lattice's part, above all where the spins are disordered. In our test at 300 K, MnF₂, MnO and MnTe, and NiO and Fe₂O₃ with a U, came out at 0.7 to 1.4 times their measured conductivities, but Cr₂O₃ at 3.4 times.", "The strongest bonds set the cubic forces' share, which says little of a loosely held atom.", "The carriers' medians are weighted by the heat that each mode carries, and that of the free path needn't be the product of the other two. These medians follow whichever modes still carry the heat, so more scattering can raise them.", "The carriers' speed along a direction is only its part that way, and the figures that name no direction are of the mean.", "Branches are counted from the lowest at each wavevector.", "The phonons' mesh has 495 wavevectors, and a listed mode's share of the heat is that of all its equivalent wavevectors together. The modes nearest Γ also stand for the longer waves that the mesh misses, so their shares, and those of the lowest frequencies, depend on the mesh. The four-phonon rates are sampled at random, so the lifetime and share of a mode that is scattered mostly that way can be far off.", "Tunnelling between branches is in the conductivity, and is left out of the shares of the heat and of the medians.", "The heat capacity and the diffusivity too are the vibrations' alone.", "Wavevectors q are in the reciprocal axes of the conventional cell.", "The remaining notes are on the crystal's structure and ground state.", "r²SCAN can choose the wrong magnetic order, or give one to a crystal that really has none."], "caution": "The crystal's structure or ground state is in some doubt; see the notes after the results.", "values": {"conductivity_W_per_m_K": 4.6, "conductivity_by_axis_W_per_m_K": {"a": 7.0, "b": 3.2, "c": 3.7}, "isotopically_pure_conductivity_W_per_m_K": 4.7, "conductivity_in_100_nm_grains_W_per_m_K": 3.7, "conductivity_by_axis_within_one_100_nm_grain_W_per_m_K": {"a": 5.8, "b": 2.5, "c": 2.7}, "frequency_below_which_heat_is_carried_in_100_nm_grains_cm-1": {"50%": 68, "90%": 267}, "percent_of_heat_by_the_lowest_three_branches_in_100_nm_grains": 52, "lattice_thermal_diffusivity_mm2_per_s": 1.6, "isochoric_heat_capacity_MJ_per_m3_K": 2.87, "heat_carriers": {"median_free_path_nm": 20, "median_speed_km_per_s": 2.4, "median_lifetime_ps": 7.2, "percent_of_heat_capacity_that_carries_half_the_heat": 1.6}, "heat_carriers_along_the_best_direction": {"median_speed_km_per_s": 2.5, "median_lifetime_ps": 6.5, "percent_of_heat_capacity_that_carries_half_the_heat": 1.1}, "heat_carriers_along_the_worst_direction": {"median_speed_km_per_s": 1.6, "median_lifetime_ps": 8.0, "percent_of_heat_capacity_that_carries_half_the_heat": 0.99}, "frequency_below_which_heat_is_carried_cm-1": {"50%": 61, "90%": 216}, "percent_of_heat_by_frequency_cm-1": {"0 to 50": 36, "50 to 100": 43, "100 to 150": 7, "150 to 200": 3, "200 to 250": 2, "250 to 300": 1, "300 to 350": 2, "350 to 400": 0, "over 400": 5}, "percent_of_heat_by_branch": {"1": 21, "2": 21, "3": 17, "4": 13, "5": 9, "6": 2, "7 to 48": 17}, "modes_that_carry_the_most_heat": [{"branch": 3, "at": "q = (0, 0, 1/5)", "equivalent_wavevectors": 2, "frequency_cm-1": 36, "speed_km_per_s": 4.5, "lifetime_ps": 22, "percent_of_heat": 1.9}, {"branch": 2, "at": "q = (1/9, 0, 0)", "equivalent_wavevectors": 2, "frequency_cm-1": 16, "speed_km_per_s": 2.5, "lifetime_ps": 74, "percent_of_heat": 1.7}, {"branch": 1, "at": "q = (0, 1/11, 1/5)", "equivalent_wavevectors": 4, "frequency_cm-1": 22, "speed_km_per_s": 2.2, "lifetime_ps": 54, "percent_of_heat": 1.6}, {"branch": 2, "at": "q = (1/9, 0, 1/5)", "equivalent_wavevectors": 4, "frequency_cm-1": 28, "speed_km_per_s": 2.6, "lifetime_ps": 36, "percent_of_heat": 1.5}, {"branch": 4, "at": "q = (1/9, 0, 1/5)", "equivalent_wavevectors": 4, "frequency_cm-1": 57, "speed_km_per_s": 5.5, "lifetime_ps": 8.0, "percent_of_heat": 1.5}, {"branch": 1, "at": "q = (0, 0, 1/5)", "equivalent_wavevectors": 2, "frequency_cm-1": 19, "speed_km_per_s": 2.4, "lifetime_ps": 65, "percent_of_heat": 1.5}, {"branch": 2, "at": "q = (1/9, 1/11, 1/5)", "equivalent_wavevectors": 8, "frequency_cm-1": 35, "speed_km_per_s": 2.7, "lifetime_ps": 18, "percent_of_heat": 1.5}, {"branch": 3, "at": "q = (0, 1/11, 0)", "equivalent_wavevectors": 2, "frequency_cm-1": 20, "speed_km_per_s": 3.0, "lifetime_ps": 51, "percent_of_heat": 1.4}], "heat_capacity_weighted_anharmonic_linewidth_percent_of_frequency": 3.3, "cubic_forces_at_classical_thermal_displacements_percent_of_harmonic": 24, "four_phonon_percent_of_heat_carrying_phonons_scattering": 20, "tunnelling_percent_of_conductivity": 10}, "structure": {"cell": {"a": 5.279, "b": 4.712, "c": 8.574}, "sites": [["Ru", "4c", 0.25, 0, 0.0744], ["O", "8e", 0.0616, 0.2088, 0.9339], ["F", "4d", 0.1146, 0.25, 0.25]], "relaxed_in": "r²SCAN", "starting_structure": "a calculated one from the Alexandria database"}, "ground_state": {"method": "r²SCAN", "program": "dft", "energy_above_hull_meV_per_atom": 67, "magnetic_order": "antiferromagnetic"}, "notes_on_the_results": {"notes": ["The conductivity would be 31% higher without four-phonon scattering, and 1% lower in the relaxation-time approximation.", "Our own correction for the longest sound waves, which phono3py's mesh samples poorly, gives 9% of the conductivity.", "The grains' walls are taken to scatter every phonon. The conductivity in grains includes 0.47 W/(m K) of tunnelling, which was calculated again with the walls' scattering added to the modes' widths. The values by axis within one grain include tunnelling.", "Tunnelling isn't calculated again for the mean values without four-phonon scattering and with one isotope of each element, but is held at 0.46 W/(m K).", "By the fitted force constants, the lowest optical mode at Γ is 43 cm⁻¹, with 58% of its kinetic energy on F, 26% on Ru and 16% on O; and the lowest mode of the waves that double the cell, at q = (0, 0, 1/2), is 43 cm⁻¹, with 60% of its kinetic energy on Ru, 22% on F and 18% on O. A mode can be low because its atoms are heavy, so these shares needn't show which atom is held most loosely.", "A separate calculation of its harmonic spectrum, by frozen waves, found no imaginary mode at its own wavevectors.", "The remaining notes are on the crystal's structure and ground state.", "Without a U, the gap in r²SCAN of a compound with moments on an open d shell can be several times too narrow.", "The ground state leaves out spin–orbit coupling, which is strong on Ru, and can change or remove the moments, and with them the order and any gap."]}, "run_times": {"this_property": ["Drawing of randomly displaced supercells: 2 s on 4 vCPUs (Intel Xeon).", "r²SCAN single point, 90 runs (spin-polarised): from 14 s (48 atoms, 8 k-points) to 1.9 min (80 atoms, 18 k-points) on 16 vCPUs (Intel Xeon), summing to 63 min.", "PBEsol+U single point, 2 runs (16 atoms, spin-polarised): 16 s (48 k-points) and 50 s (180 k-points) on 4 vCPUs (Intel Xeon).", "PBEsol+U relaxation (16 atoms, 48 k-points, spin-polarised, 6 steps): 39 s on 4 vCPUs (Intel Xeon).", "PBEsol+U single point with band energies, 2 runs (16 atoms, 180 k-points, spin-polarised): 24 s (bands at 47 k-points) and 26 s (bands at 88 k-points) on 16 vCPUs (Intel Xeon).", "PBEsol+U single point with band energies, 2 runs (16 atoms, 180 k-points, bands at 15 k-points, spin-polarised): 47 to 70 s each on 4 vCPUs (Intel Xeon).", "PBEsol+U DFPT permittivity and Born charges with their ground state (16 atoms, 108 k-points, further k-points of its own for the field's response, spin-polarised): 1.8 min on 16 vCPUs (Intel Xeon).", "phono3py and FourPhonon, phonon Boltzmann transport with three-phonon scattering and randomly sampled four-phonon processes, after a fit of force constants to given forces (16 atoms, 495 three-phonon q-points): 3.2 min on 16 vCPUs (AMD EPYC).", "Together these used 19 vCPU-hours."]}}